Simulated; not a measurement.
{"title": "Diffusion of Zn through WC, by C vacancies", "series": ["Guests in WC, on the C site", "Zn in conducting carbides, on a non-metal's site"], "method": "Plane-wave PAW DFT in our DFT code, in a neutral periodic cell of the ideal crystal, of fixed size, at 0 K, with no zero-point energy or spin–orbit coupling. The learned potential PET-OMat-S 1.0 proposed starting structures, and gives none of the values. r²SCAN relaxed them with quicker settings: a 2×2×2 k-mesh, a smearing of 0.2 eV, coarser grids, larger cores for a host's late metals, and plane waves that fade out around 390 eV. r²SCAN's energies are single points at those structures, on a 6×6×6 mesh (interpolated from a coarser one) with that cutoff at 390 eV and a search for lower electronic and magnetic states, and are extrapolated from a smearing of 0.1 eV to none. PBEsol, RPBE and optB86b-vdW gave single points on the coarse mesh, with spin only where r²SCAN has moments and with those structures stretched to each one's own lattice, and take r²SCAN's correction for the mesh.", "search": "The potential found 11 forms and tried 84 paths between them. r²SCAN then made 11 relaxations, screened the saddles that could matter by single points, and made 7 climbing-image elastic bands, from bent starts. No saddle's vibrations were calculated. The search allows one vacancy, within 5.2 Å of the guest, and at most one host atom on a wrong site, so it leaves out clusters of vacancies. This is diffusion through the perfect lattice, while in a real film grain boundaries are often much faster.", "definitions": "The migration barrier is the highest saddle of the lowest path found on which the guest can travel without end, over the defect's lowest form. The pair has to travel as a whole, so the vacancy must also get round the guest, or leave it and come back. A binding energy is positive where the two attract. The activation energies are the highest saddle over the lone guest on its site, with and without the cost of making the vacancy, and hold at low temperature while few guests are paired. But where a vacancy costs less than the binding energy, most guests on these sites are paired in equilibrium, so the one with equilibrium vacancies counts from the pair, and equals the migration barrier. Clusters aren't allowed for. A guest that prefers another sort of site has to pay that difference too. A removed host atom goes to a reservoir at either of two limits. Each is where the host meets that pure element (body-centred cubic W; diamond) or, if that comes first, where the other element's vacancies cost nothing. Each method has its own limits, which are named as in r²SCAN. These are outer bounds, which ignore antisites, the host's other compounds and any that the guest would form. A relaxation volume is by how much the defect would swell the crystal at a fixed shape (which the bulk modulus also assumes), and directions are on the conventional cell's three axes.", "known_errors": "Against measurements, the main method's activation energies with equilibrium vacancies, taken at a pure element's chemical potential or midway between the two and not at these records' narrower limits, were 51% off on average (2.25 eV, and at worst 101% too high, for Mo in MoSi₂) for 10 cases in TiC, ZrC, NbC, NiAl, MoSi₂, TiSi₂, CoSi₂ and TiN, and 9 were too high. That misses our mark for the values. The other functionals erred alike. The cell's size and the search's limits explain a part. The rest, which wasn't tested, is probably that real samples are off stoichiometry, and diffuse by clusters of defects or along boundaries. So diffusion in a real film may be many decades faster. The barrier wasn't checked apart from the other terms. In tests, a final mesh 1.6 times as dense moved 9 barriers by 0.01 eV on average (0.4% of their size, and 0.03 eV at most), and 21 vacancies' formation energies by 0.03 eV on average (1.4% of their size, and 0.13 eV at most). Cells of twice the size moved 14 barriers by 0.09 eV on average (3.0% of their size, and 0.39 eV at most), and 12 vacancies' formation energies by 0.07 eV on average (2.3% of their size, and 0.29 eV at most). VASP in our DFT code's place moved 7 barriers by 0.01 eV on average (0.3% of their size, and 0.02 eV at most), and 4 vacancies' formation energies by 0.01 eV on average (0.3% of their size, and 0.02 eV at most). The search can miss a lower path or form. Of 53 routes that a test searched again, twice as hard and with other potentials, 4 ended with a saddle or a resting form over 0.1 eV lower, and 2 with one that much higher, by up to 23% of the barrier. Binding energies are less sure in proportion. The denser mesh moved 7 of them by 0.03 eV on average (9% of their size, and 0.06 eV at most), and the larger cells moved 10 by 0.04 eV (10%, and 0.14 eV at most).", "host": {"name": "WC", "structure": "WC type", "space_group": "P-6m2 (187)", "r²SCAN lattice constants, Å": [2.913, 2.913, 2.836], "r²SCAN bulk modulus, GPa": 404, "supercell": "128 sites, at least 11.34 Å from their images", "formation energy, eV per atom": {"r²SCAN": -0.23, "PBEsol": -0.25, "RPBE": -0.2, "optB86b-vdW": -0.25}, "r²SCAN mean Bader charges, e": {"W": 1.49, "C": -1.49}, "r²SCAN chemical potentials, in eV from the pure elements'": {"W-rich": {"W": 0.0, "C": -0.46}, "C-rich": {"W": -0.46, "C": 0.0}}}, "values": {"migration barrier, eV": {"r²SCAN": 3.13, "PBEsol": 2.81, "RPBE": 2.78, "optB86b-vdW": 2.86}, "vacancy's formation energy, eV": {"against pure C": {"r²SCAN": 2.64, "PBEsol": 2.65, "RPBE": 2.4, "optB86b-vdW": 2.65}, "W-rich": {"r²SCAN": 2.17, "PBEsol": 2.16, "RPBE": 2.0, "optB86b-vdW": 2.16}, "C-rich": {"r²SCAN": 2.64, "PBEsol": 2.65, "RPBE": 2.4, "optB86b-vdW": 2.65}}, "activation energy with equilibrium vacancies, eV": {"W-rich": {"r²SCAN": 4.86, "PBEsol": 4.51, "RPBE": 4.35, "optB86b-vdW": 4.56}, "C-rich": {"r²SCAN": 5.32, "PBEsol": 5.01, "RPBE": 4.75, "optB86b-vdW": 5.05}}, "binding energy of the lowest pair, eV": {"r²SCAN": 0.44, "PBEsol": 0.46, "RPBE": 0.43, "optB86b-vdW": 0.45}, "activation energy at a fixed concentration of vacancies, eV": {"r²SCAN": 2.69, "PBEsol": 2.35, "RPBE": 2.35, "optB86b-vdW": 2.4}, "r²SCAN binding energy of a pair 5.05 Å apart, partly with the quicker settings, eV": 0.08, "the path's highest hop that moves the guest": {"in which": "the guest moves 1.49 Å", "its top over the lowest pair, eV": {"r²SCAN": 1.12, "PBEsol": 1.19, "RPBE": 1.1, "optB86b-vdW": 1.19}}, "directions": "That barrier is for travel within the (0 0 1) plane or any equivalent. A vacancy that goes further than 5.2 Å from the guest wasn't tried, and might open more directions at that barrier.", "migration barrier in all three dimensions (an upper bound), eV": {"r²SCAN": 5.74, "PBEsol": 5.89, "RPBE": 5.42, "optB86b-vdW": 5.69}, "agreement": "r²SCAN, PBEsol, RPBE and optB86b-vdW put the migration barrier from 2.78 to 3.13 eV, a spread of 11% of r²SCAN's value."}, "rates": {"about": "Each is log₁₀ of a rate in s⁻¹, as ν exp(−E/kT) with that functional's energy. ν is 12 THz, the frequency in a sine-shaped well of the limiting hop's r²SCAN height, length and mass. That leaves out the entropy and the number of equivalent hops, which can add two or more decades, and an error of 0.1 eV is 0.75 decades at 400 °C.", "one pair's passages over the highest saddle": {"100 °C": {"r²SCAN": -29.2, "PBEsol": -24.8, "RPBE": -24.5, "optB86b-vdW": -25.5}, "400 °C": {"r²SCAN": -10.3, "PBEsol": -7.9, "RPBE": -7.7, "optB86b-vdW": -8.3}, "800 °C": {"r²SCAN": -1.6, "PBEsol": -0.1, "RPBE": 0.0, "optB86b-vdW": -0.3}}}, "the lowest form, in r²SCAN": {"form": "The guest is on a site of C, 0.1 Å from its centre. Empty site: C (2.8 Å from the guest).", "guest's nearest atoms' distances, Å": {"W": [2.31, 2.31, 2.34, 2.34, 2.37, 2.37], "C": [2.84, 2.85, 2.85, 2.88, 2.95, 2.98]}, "guest's Bader charge, e": -0.44, "guest's Bader volume, Å³": 11.0, "guest's moment, μB": 0.0, "relaxation volume, Å³": 9.5, "atoms around the guest (x y z from it, Å)": "W 1.45 0.91 -1.55; W 1.45 0.91 1.55; W -0.10 -1.79 -1.50; W -0.10 -1.79 1.50; W -1.62 0.86 1.49; W -1.62 0.86 -1.49; C 1.38 2.48 0.00; C -0.10 -0.01 2.85; C -0.10 -0.01 -2.85; C 1.35 -2.54 0.00; C -1.57 2.50 0.00; C -1.55 -2.55 0.00; C -3.02 0.01 0.00"}, "the highest saddle, in r²SCAN": {"on a hop in which": "an atom of C moves 2.83 Å", "that atom's nearest atoms' distances, Å": {"C": [1.9], "W": [2.06, 2.06, 2.2, 2.2, 2.39, 2.39]}, "guest's nearest atoms' distances, Å": {"W": [2.3, 2.3, 2.37, 2.37, 2.38, 2.38], "C": [2.86, 2.86, 2.9, 2.93]}, "guest's Bader charge, e": -0.45, "guest's Bader volume, Å³": 11.4, "guest's moment, μB": 0.0, "relaxation volume, Å³": 11.0, "atoms around the guest (x y z from it, Å)": "W 1.46 0.86 -1.55; W 1.46 0.87 1.55; W -0.15 -1.83 1.49; W -0.15 -1.83 -1.49; W -1.67 0.81 -1.49; W -1.67 0.81 1.49; C -0.15 -0.07 2.85; C -0.15 -0.07 -2.85; C 1.30 -2.60 0.00; C -1.61 2.45 0.00; C -1.59 -2.60 0.00; C 2.56 1.68 0.00; C -3.07 -0.05 0.00"}, "path": {"about": "Energies here are r²SCAN's with the quicker settings, over form A, which is the lowest with the final ones. These hops can be repeated without end, and each round advances the guest by 2.52 Å along [2 1 0] on average.", "forms": {"A": {"energy, eV": 0.0, "form": "The guest is on a site of C, 0.1 Å from its centre. Empty site: C (2.8 Å from the guest)."}, "B": {"energy, eV": 1.0, "form": "The guest lies off the sites, 1.58 Å from the nearest. Empty sites: C (1.6 Å from the guest), C (1.6 Å from the guest)."}}, "hops": [{"from": "A", "to": "B", "in which": "the guest moves 1.49 Å", "top, eV": 1.04}, {"from": "B", "to": "A", "in which": "the guest moves 1.49 Å", "top, eV": 1.04}, {"from": "A", "to": "A", "in which": "an atom of C moves 2.83 Å", "top, eV": 3.05}, {"from": "A", "to": "A", "in which": "an atom of C moves 2.92 Å", "top, eV": 2.38}]}, "run_times": ["r²SCAN relaxation of the perfect supercell, in our DFT code (128 atoms): 47 s on 16 vCPUs (AMD EPYC).", "r²SCAN single points at the full cutoff, on the fine mesh with a search for lower electronic states, and on the coarse mesh, in our DFT code, 8 runs (127 to 128 atoms): 527 to 1,388 s each on 16 vCPUs (AMD EPYC, Intel Xeon).", "single points in PBEsol, RPBE, optB86b-vdW, in our DFT code, 4 runs (127 to 128 atoms): 85 to 635 s each on 8 vCPUs (AMD EPYC, AMD EPYC 9755, Intel Xeon).", "relaxations of a reference crystal or molecule in each functional, in our DFT code, 8 runs (1 to 8 atoms): 4 to 17 s each on 8 vCPUs (AMD EPYC).", "a search for forms and paths with the learned potential PET-OMat-S 1.0, which only proposes structures (127 atoms): 678 s on 8 vCPUs (Intel Xeon).", "a stretch of the search for the lowest path, which is many r²SCAN relaxations and elastic bands, in our DFT code, 3 runs (127 atoms): 466 to 3,170 s each on 16 vCPUs (Intel Xeon).", "a search for single sites' forms with the learned potential PET-OMat-S 1.0, which only proposes structures, 2 runs (127 to 128 atoms): 88 to 397 s each on 4 vCPUs (AMD EPYC).", "r²SCAN relaxations of one site, in our DFT code, 2 runs (127 to 128 atoms): 54 to 327 s each on 8 vCPUs (AMD EPYC, Intel Xeon)."]}